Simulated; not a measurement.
{"material": "amorphous Sm₀.₈Sc₀.₂O₁.₅ on 4H-SiC", "family": "amorphous insulators on GaN and silicon carbide", "design": {"channel": "4H-SiC", "host": "Sm", "guest": "Sc", "share": 0.2, "nitrogen": 0}, "what": "one periodic stack of amorphous Sm₀.₈Sc₀.₂O₁.₅ and 4H-SiC(0001), with two interfaces", "formula": "Sc7Sm29C120H24O66Si120", "method": "Quenched from the melt with the learned potential PET-MAD, and partly relaxed in r²SCAN (our DFT code) with the channel's inner planes held. The barriers use this stack's line-up, HSE06 edges for the channel, and dielectric-dependent PBE0 edges for the vibrating glass. The channel is two mirrored halves, whose backs are capped with hydrogen and face each other across a gap.", "check_against_measurements": {"summary": "Barriers for holes were compared with 18 photoemission values from three groups, mostly of simple oxides on GaN. A change of insulator within one group's values was 0.63 eV off, against 1.03 eV for predicting no change, but among the metal oxides alone it was hardly better than predicting no change. Barriers for electrons failed the same check (1.6 eV off, no better than no change), and oxynitrides, the interface's own dipole and the other properties are unchecked.", "properties": {"barrier for holes": {"bar": "missed, with an error in a change of 0.63 eV, where 0.5 was allowed and predicting no change gives 1.03", "least_change_taken_as_resolved": "0.65 eV"}}, "failed": {"barrier for electrons": "an error in a change of 1.63 eV, against a bar of 0.50 and 1.60 for predicting no change"}}, "known_limit": "Against 12 measured cases on GaN and SiC, ten of this method's conduction edges were within about 0.8 eV, as often high as low. MgO's was about 3 eV too low, and that of an oxide of Al and Ti 1.5 eV too high. So a change in the barrier for electrons between insulators was no better than predicting none. Where our DFT code holds a lanthanide's 4f shell in the core, it uses pslibrary's PAW files with an added f projector. That projector was set by agreement with VASP, so a repeat in VASP isn't wholly independent.", "caveats": ["The learned potential treated Sm as Y. DFT has Sm with its 4f shell in the core, so the edges leave out any 4f levels.", "By our own rule, a cell is partly crystallised if its cations' strongest Bragg peak is over half a perfect crystal's. Glassy ones have 0.15 to 0.4 of it, and some lie between.", "The hybrid's gaps of these glasses can miss those of real films by about 2 eV either way. Silica's is 9.9 eV against a measured 8.9 (Afanas'ev and Stesmans, 2000), and MgO's barriers on GaN are 2.3 eV for holes and 0.1 for electrons, against a measured 1.2 and 2.8 (Supardan and colleagues, 2019)."], "caution": "Some of these results are doubtful; see the notes after them.", "quench_ps": 13.8, "partly_crystallised": false, "strongest_bragg_peak_of_the_cations": 0.364, "barriers_ev": {"electrons": -0.163, "holes": 2.487}, "r2scan_gap_at_one_k_point_ev": 1.954, "largest_force_left_ev_angstrom": 0.234, "structure_from_learned_potential": {"lattice_angstrom": [[9.228, 5.328, 0.0], [-9.228, 5.328, 0.0], [0.0, 0.0, 44.882]], "sites_fractional": [["Si", 0.001, 0.4985, 0.6119], ["Si", 0.1632, 0.831, 0.6107], ["Si", 0.994, 0.9969, 0.6112], ["Si", 0.1693, 0.3342, 0.6116], ["Si", 0.3349, 0.6665, 0.6109], ["Si", 0.3275, 0.1609, 0.6102], ["Si", 0.5006, 0.4921, 0.611], ["Si", 0.6634, 0.8361, 0.6109], ["Si", 0.4947, 1.0, 0.6106], ["Si", 0.6639, 0.3283, 0.6108], ["Si", 0.83, 0.6666, 0.6124], ["Si", 0.8352, 0.1675, 0.609], ["C", 0.1663, 0.6649, 0.5974], ["C", 0.3284, 0.9965, 0.5961], ["C", 0.1624, 0.1646, 0.5972], ["C", 0.3357, 0.4995, 0.5972], ["C", 0.4974, 0.8338, 0.5967], ["C", 0.4976, 0.3269, 0.5962], ["C", 0.6642, 0.6661, 0.5978], ["C", 0.8311, 0.9986, 0.596], ["C", 0.6655, 0.1646, 0.5963], ["C", 0.8326, 0.4993, 0.5983], ["C", 0.9965, 0.8311, 0.5972], ["C", 0.0029, 0.3352, 0.5967], ["Si", 0.1665, 0.6662, 0.5549], ["Si", 0.3324, 0.9993, 0.5544], ["Si", 0.1656, 0.1663, 0.5549], ["Si", 0.3338, 0.4999, 0.5549], ["Si", 0.4995, 0.8334, 0.5546], ["Si", 0.4995, 0.3321, 0.5545], ["Si", 0.6663, 0.6667, 0.5551], ["Si", 0.833, 0.9995, 0.5543], ["Si", 0.6662, 0.1663, 0.5544], ["Si", 0.8334, 0.5001, 0.5553], ["Si", 0.9992, 0.8329, 0.5549], ["Si", 0.0009, 0.3342, 0.5546], ["C", 0.1667, 0.5, 0.5406], ["C", 0.3333, 0.8333, 0.5406], ["C", 0.1667, 1.0, 0.5406], ["C", 0.3333, 0.3333, 0.5406], ["C", 0.5, 0.6667, 0.5406], ["C", 0.5, 0.1667, 0.5406], ["C", 0.6667, 0.5, 0.5406], ["C", 0.8333, 0.8333, 0.5406], ["C", 0.6667, 1.0, 0.5406], ["C", 0.8333, 0.3333, 0.5406], ["C", 0.0, 0.6667, 0.5406], ["C", 0.0, 0.1667, 0.5406], ["Si", 0.1667, 0.5, 0.4984], ["Si", 0.3333, 0.8333, 0.4984], ["Si", 0.1667, 1.0, 0.4984], ["Si", 0.3333, 0.3333, 0.4984], ["Si", 0.5, 0.6667, 0.4984], ["Si", 0.5, 0.1667, 0.4984], ["Si", 0.6667, 0.5, 0.4984], ["Si", 0.8333, 0.8333, 0.4984], ["Si", 0.6667, 1.0, 0.4984], ["Si", 0.8333, 0.3333, 0.4984], ["Si", 0.0, 0.6667, 0.4984], ["Si", 0.0, 0.1667, 0.4984], ["C", 0.1667, 0.6667, 0.4843], ["C", 0.3333, 0.0, 0.4843], ["C", 0.1667, 0.1667, 0.4843], ["C", 0.3333, 0.5, 0.4843], ["C", 0.5, 0.8333, 0.4843], ["C", 0.5, 0.3333, 0.4843], ["C", 0.6667, 0.6667, 0.4843], ["C", 0.8333, 0.0, 0.4843], ["C", 0.6667, 0.1667, 0.4843], ["C", 0.8333, 0.5, 0.4843], ["C", 0.0, 0.8333, 0.4843], ["C", 0.0, 0.3333, 0.4843], ["Si", 0.1667, 0.6667, 0.4423], ["Si", 0.3333, 0.0, 0.4423], ["Si", 0.1667, 0.1667, 0.4423], ["Si", 0.3333, 0.5, 0.4423], ["Si", 0.5, 0.8333, 0.4423], ["Si", 0.5, 0.3333, 0.4423], ["Si", 0.6667, 0.6667, 0.4423], ["Si", 0.8333, 0.0, 0.4423], ["Si", 0.6667, 0.1667, 0.4423], ["Si", 0.8333, 0.5, 0.4423], ["Si", 0.0, 0.8333, 0.4423], ["Si", 0.0, 0.3333, 0.4423], ["C", 1.0, 0.5, 0.4284], ["C", 0.1667, 0.8333, 0.4284], ["C", 0.0, 0.0, 0.4284], ["C", 0.1667, 0.3333, 0.4284], ["C", 0.3333, 0.6667, 0.4284], ["C", 0.3333, 0.1667, 0.4284], ["C", 0.5, 0.5, 0.4284], ["C", 0.6667, 0.8333, 0.4284], ["C", 0.5, 1.0, 0.4284], ["C", 0.6667, 0.3333, 0.4284], ["C", 0.8333, 0.6667, 0.4284], ["C", 0.8333, 0.1667, 0.4284], ["Si", 1.0, 0.5, 0.3862], ["Si", 0.1667, 0.8333, 0.3862], ["Si", 0.0, 0.0, 0.3862], ["Si", 0.1667, 0.3333, 0.3862], ["Si", 0.3333, 0.6667, 0.3862], ["Si", 0.3333, 0.1667, 0.3862], ["Si", 0.5, 0.5, 0.3862], ["Si", 0.6667, 0.8333, 0.3862], ["Si", 0.5, 1.0, 0.3862], ["Si", 0.6667, 0.3333, 0.3862], ["Si", 0.8333, 0.6667, 0.3862], ["Si", 0.8333, 0.1667, 0.3862], ["C", 0.1667, 0.6667, 0.3721], ["C", 0.3333, 0.0, 0.3721], ["C", 0.1667, 0.1667, 0.3721], ["C", 0.3333, 0.5, 0.3721], ["C", 0.5, 0.8333, 0.3721], ["C", 0.5, 0.3333, 0.3721], ["C", 0.6667, 0.6667, 0.3721], ["C", 0.8333, 0.0, 0.3721], ["C", 0.6667, 0.1667, 0.3721], ["C", 0.8333, 0.5, 0.3721], ["C", 0.0, 0.8333, 0.3721], ["C", 0.0, 0.3333, 0.3721], ["H", 0.1667, 0.6667, 0.3483], ["H", 0.3333, 0.0, 0.3483], ["H", 0.1667, 0.1667, 0.3483], ["H", 0.3333, 0.5, 0.3483], ["H", 0.5, 0.8333, 0.3483], ["H", 0.5, 0.3333, 0.3483], ["H", 0.6667, 0.6667, 0.3483], ["H", 0.8333, 0.0, 0.3483], ["H", 0.6667, 0.1667, 0.3483], ["H", 0.8333, 0.5, 0.3483], ["H", 0.0, 0.8333, 0.3483], ["H", 0.0, 0.3333, 0.3483], ["Si", 0.0024, 0.5042, 0.9999], ["Si", 0.1705, 0.8376, 0.0015], ["Si", 0.0067, 0.0061, 0.0001], ["Si", 0.1708, 0.3372, 0.0019], ["Si", 0.3361, 0.6715, 0.9999], ["Si", 0.3379, 0.1765, 0.9999], ["Si", 0.5018, 0.5054, 0.0], ["Si", 0.6714, 0.8378, 0.9982], ["Si", 0.4994, 0.0059, 0.9988], ["Si", 0.6722, 0.3397, 0.9992], ["Si", 0.834, 0.6689, 0.9986], ["Si", 0.837, 0.1719, 0.9992], ["C", 0.1692, 0.6694, 0.0142], ["C", 0.3357, 0.0066, 0.0142], ["C", 0.1701, 0.1705, 0.015], ["C", 0.3362, 0.5056, 0.0145], ["C", 0.5039, 0.8391, 0.0127], ["C", 0.5053, 0.3398, 0.0138], ["C", 0.6695, 0.6716, 0.0134], ["C", 0.8369, 0.0044, 0.0129], ["C", 0.669, 0.1701, 0.0128], ["C", 0.8369, 0.5049, 0.0139], ["C", 0.0011, 0.8358, 0.0134], ["C", 0.0018, 0.3371, 0.0141], ["Si", 0.167, 0.6668, 0.0562], ["Si", 0.334, 0.0014, 0.0561], ["Si", 0.1672, 0.1669, 0.0565], ["Si", 0.3341, 0.5012, 0.0563], ["Si", 0.5009, 0.8344, 0.0554], ["Si", 0.5011, 0.3345, 0.0559], ["Si", 0.6672, 0.6676, 0.0557], ["Si", 0.8336, 0.0006, 0.0556], ["Si", 0.6669, 0.1671, 0.0555], ["Si", 0.8338, 0.501, 0.0559], ["Si", 0.9997, 0.8335, 0.0559], ["Si", 0.9998, 0.3338, 0.0561], ["C", 0.1667, 0.5, 0.07], ["C", 0.3333, 0.8333, 0.07], ["C", 0.1667, 1.0, 0.07], ["C", 0.3333, 0.3333, 0.07], ["C", 0.5, 0.6667, 0.07], ["C", 0.5, 0.1667, 0.07], ["C", 0.6667, 0.5, 0.07], ["C", 0.8333, 0.8333, 0.07], ["C", 0.6667, 1.0, 0.07], ["C", 0.8333, 0.3333, 0.07], ["C", 0.0, 0.6667, 0.07], ["C", 0.0, 0.1667, 0.07], ["Si", 0.1667, 0.5, 0.1122], ["Si", 0.3333, 0.8333, 0.1122], ["Si", 0.1667, 1.0, 0.1122], ["Si", 0.3333, 0.3333, 0.1122], ["Si", 0.5, 0.6667, 0.1122], ["Si", 0.5, 0.1667, 0.1122], ["Si", 0.6667, 0.5, 0.1122], ["Si", 0.8333, 0.8333, 0.1122], ["Si", 0.6667, 1.0, 0.1122], ["Si", 0.8333, 0.3333, 0.1122], ["Si", 0.0, 0.6667, 0.1122], ["Si", 0.0, 0.1667, 0.1122], ["C", 0.1667, 0.6667, 0.1263], ["C", 0.3333, 0.0, 0.1263], ["C", 0.1667, 0.1667, 0.1263], ["C", 0.3333, 0.5, 0.1263], ["C", 0.5, 0.8333, 0.1263], ["C", 0.5, 0.3333, 0.1263], ["C", 0.6667, 0.6667, 0.1263], ["C", 0.8333, 0.0, 0.1263], ["C", 0.6667, 0.1667, 0.1263], ["C", 0.8333, 0.5, 0.1263], ["C", 0.0, 0.8333, 0.1263], ["C", 0.0, 0.3333, 0.1263], ["Si", 0.1667, 0.6667, 0.1683], ["Si", 0.3333, 0.0, 0.1683], ["Si", 0.1667, 0.1667, 0.1683], ["Si", 0.3333, 0.5, 0.1683], ["Si", 0.5, 0.8333, 0.1683], ["Si", 0.5, 0.3333, 0.1683], ["Si", 0.6667, 0.6667, 0.1683], ["Si", 0.8333, 0.0, 0.1683], ["Si", 0.6667, 0.1667, 0.1683], ["Si", 0.8333, 0.5, 0.1683], ["Si", 0.0, 0.8333, 0.1683], ["Si", 0.0, 0.3333, 0.1683], ["C", 1.0, 0.5, 0.1822], ["C", 0.1667, 0.8333, 0.1822], ["C", 0.0, 0.0, 0.1822], ["C", 0.1667, 0.3333, 0.1822], ["C", 0.3333, 0.6667, 0.1822], ["C", 0.3333, 0.1667, 0.1822], ["C", 0.5, 0.5, 0.1822], ["C", 0.6667, 0.8333, 0.1822], ["C", 0.5, 1.0, 0.1822], ["C", 0.6667, 0.3333, 0.1822], ["C", 0.8333, 0.6667, 0.1822], ["C", 0.8333, 0.1667, 0.1822], ["Si", 1.0, 0.5, 0.2244], ["Si", 0.1667, 0.8333, 0.2244], ["Si", 0.0, 0.0, 0.2244], ["Si", 0.1667, 0.3333, 0.2244], ["Si", 0.3333, 0.6667, 0.2244], ["Si", 0.3333, 0.1667, 0.2244], ["Si", 0.5, 0.5, 0.2244], ["Si", 0.6667, 0.8333, 0.2244], ["Si", 0.5, 1.0, 0.2244], ["Si", 0.6667, 0.3333, 0.2244], ["Si", 0.8333, 0.6667, 0.2244], ["Si", 0.8333, 0.1667, 0.2244], ["C", 0.1667, 0.6667, 0.2385], ["C", 0.3333, 0.0, 0.2385], ["C", 0.1667, 0.1667, 0.2385], ["C", 0.3333, 0.5, 0.2385], ["C", 0.5, 0.8333, 0.2385], ["C", 0.5, 0.3333, 0.2385], ["C", 0.6667, 0.6667, 0.2385], ["C", 0.8333, 0.0, 0.2385], ["C", 0.6667, 0.1667, 0.2385], ["C", 0.8333, 0.5, 0.2385], ["C", 0.0, 0.8333, 0.2385], ["C", 0.0, 0.3333, 0.2385], ["H", 0.1667, 0.6667, 0.2623], ["H", 0.3333, 0.0, 0.2623], ["H", 0.1667, 0.1667, 0.2623], ["H", 0.3333, 0.5, 0.2623], ["H", 0.5, 0.8333, 0.2623], ["H", 0.5, 0.3333, 0.2623], ["H", 0.6667, 0.6667, 0.2623], ["H", 0.8333, 0.0, 0.2623], ["H", 0.6667, 0.1667, 0.2623], ["H", 0.8333, 0.5, 0.2623], ["H", 0.0, 0.8333, 0.2623], ["H", 0.0, 0.3333, 0.2623], ["O", 0.2389, 0.8798, 0.7084], ["O", 0.666, 0.3267, 0.9039], ["O", 0.3391, 0.6673, 0.648], ["Sm", 0.6397, 0.4882, 0.9306], ["Sm", 0.1659, 0.7085, 0.8069], ["O", 0.9993, 0.5844, 0.7102], ["O", 0.2016, 0.4838, 0.7046], ["O", 0.0543, 0.4775, 0.7997], ["O", 0.3509, 0.5409, 0.8487], ["O", 0.2763, 0.1912, 0.7071], ["O", 0.4103, 0.8733, 0.8092], ["O", 0.612, 0.8405, 0.8908], ["O", 0.4697, 0.4776, 0.9017], ["Sm", 0.9737, 0.7304, 0.87], ["O", 0.9576, 0.6972, 0.8194], ["O", 0.1751, 0.333, 0.9658], ["O", 0.0065, 0.5006, 0.6493], ["O", 0.6412, 0.4074, 0.7132], ["Sm", 0.8469, 0.3485, 0.9293], ["Sm", 0.3958, 0.5379, 0.6764], ["O", 0.5303, 0.0902, 0.7092], ["Sm", 0.1826, 0.6832, 0.6794], ["Sm", 0.6647, 0.0476, 0.6755], ["O", 0.8452, 0.1736, 0.6451], ["O", 0.6239, 0.8017, 0.8352], ["Sm", 0.8723, 0.8479, 0.9297], ["O", 0.678, 0.8418, 0.9612], ["O", 0.8292, 0.042, 0.803], ["Sm", 0.6454, 0.5918, 0.7423], ["Sm", 0.1383, 0.468, 0.7533], ["Sm", 0.2968, 0.0168, 0.9354], ["Sc", 0.8988, 0.2624, 0.8049], ["Sm", 0.1344, 0.6739, 0.9301], ["Sm", 0.8221, 0.4898, 0.6784], ["O", 0.5452, 0.4399, 0.7788], ["O", 0.6142, 0.0052, 0.758], ["O", 0.9028, 0.0454, 0.9074], ["O", 0.7028, 0.7966, 0.7702], ["O", 0.8129, 0.2816, 0.6967], ["O", 0.8494, 0.1836, 0.962], ["O", 0.9334, 0.9078, 0.8506], ["Sm", 0.7064, 0.2502, 0.7394], ["O", 0.8254, 0.6668, 0.962], ["O", 0.4854, 0.0061, 0.9621], ["Sm", 0.037, 0.7622, 0.7384], ["O", 0.4895, 0.0081, 0.6467], ["O", 0.0415, 0.986, 0.7653], ["O", 0.7155, 0.276, 0.7934], ["Sm", 0.0055, 0.2789, 0.6811], ["O", 0.1579, 0.827, 0.6474], ["Sc", 0.6094, 0.883, 0.797], ["Sm", 0.8105, 0.0168, 0.8613], ["O", 0.5007, 0.4686, 0.6471], ["O", 0.0856, 0.8529, 0.9111], ["O", 0.6218, 0.5199, 0.8391], ["Sm", 0.8459, 0.0178, 0.7477], ["O", 0.3405, 0.1883, 0.9637], ["Sm", 0.4805, 0.2346, 0.6812], ["O", 0.1789, 0.344, 0.6482], ["O", 0.6595, 0.3221, 0.6475], ["O", 0.2238, 0.724, 0.758], ["Sm", 0.1208, 0.4716, 0.8678], ["O", 0.421, 0.9862, 0.8988], ["O", 0.3185, 0.675, 0.9061], ["O", 0.3931, 0.0829, 0.7662], ["O", 0.8415, 0.6293, 0.7645], ["O", 0.1774, 0.8379, 0.9652], ["O", 0.6, 0.6807, 0.7013], ["Sm", 0.5165, 0.8588, 0.9322], ["O", 0.7661, 0.6703, 0.8968], ["O", 0.8413, 0.0293, 0.6997], ["O", 0.3358, 0.674, 0.963], ["Sc", 0.5837, 0.6351, 0.8701], ["O", 0.9421, 0.832, 0.7048], ["Sm", 0.2584, 0.1793, 0.7547], ["Sc", 0.7909, 0.8202, 0.6767], ["O", 0.4241, 0.2044, 0.8292], ["O", 0.0019, 0.506, 0.9631], ["Sc", 0.0138, 0.1838, 0.9389], ["Sm", 0.8946, 0.8595, 0.8042], ["Sm", 0.5271, 0.1842, 0.8718], ["O", 0.3148, 0.1466, 0.6465], ["O", 0.6635, 0.8535, 0.6474], ["Sm", 0.3196, 0.4909, 0.9323], ["O", 0.9801, 0.9843, 0.6479], ["O", 0.9475, 0.2652, 0.848], ["O", 0.4954, 0.508, 0.9637], ["O", 0.6875, 0.3507, 0.963], ["Sc", 0.5054, 0.1032, 0.8053], ["Sm", 0.4023, 0.407, 0.8172], ["Sm", 0.1437, 0.9877, 0.6782], ["O", 0.9738, 0.537, 0.8975], ["Sc", 0.4008, 0.9354, 0.7407], ["O", 0.6042, 0.0719, 0.8451], ["Sm", 0.4272, 0.8193, 0.8607], ["Sm", 0.7474, 0.493, 0.804], ["O", 0.248, 0.3603, 0.775], ["O", 0.8223, 0.6683, 0.6494], ["O", 0.9263, 0.2575, 0.7541], ["O", 0.0156, 0.0161, 0.9633], ["O", 0.182, 0.7059, 0.8547], ["O", 0.0907, 0.3626, 0.9124]]}, "structure_after_r2scan": {"lattice_angstrom": [[9.228, 5.328, 0.0], [-9.228, 5.328, 0.0], [0.0, 0.0, 44.882]], "sites_fractional": [["Si", 0.9978, 0.4972, 0.6117], ["Si", 0.162, 0.8302, 0.6103], ["Si", 0.9915, 0.9947, 0.6101], ["Si", 0.1672, 0.3328, 0.6108], ["Si", 0.3334, 0.6674, 0.6103], ["Si", 0.3227, 0.1581, 0.6089], ["Si", 0.5001, 0.4894, 0.6099], ["Si", 0.6607, 0.8318, 0.61], ["Si", 0.4949, 0.0022, 0.6101], ["Si", 0.6658, 0.3299, 0.61], ["Si", 0.8283, 0.665, 0.6105], ["Si", 0.8317, 0.1644, 0.6091], ["C", 0.1642, 0.6635, 0.5973], ["C", 0.3274, 0.9952, 0.5956], ["C", 0.1596, 0.1636, 0.5962], ["C", 0.3351, 0.4996, 0.5972], ["C", 0.4965, 0.8344, 0.5966], ["C", 0.4959, 0.324, 0.5958], ["C", 0.6621, 0.6638, 0.5967], ["C", 0.8282, 0.9964, 0.5958], ["C", 0.6653, 0.1649, 0.5959], ["C", 0.8322, 0.4992, 0.5972], ["C", 0.9961, 0.8304, 0.5965], ["C", 0.9997, 0.3331, 0.5969], ["Si", 0.1661, 0.6659, 0.5548], ["Si", 0.3323, 0.9989, 0.5541], ["Si", 0.165, 0.166, 0.5544], ["Si", 0.3339, 0.5001, 0.5548], ["Si", 0.4994, 0.8337, 0.5545], ["Si", 0.4993, 0.3314, 0.5542], ["Si", 0.6658, 0.6663, 0.5546], ["Si", 0.8324, 0.9992, 0.5542], ["Si", 0.6663, 0.1663, 0.5543], ["Si", 0.8335, 0.5, 0.5548], ["Si", 0.9994, 0.8329, 0.5545], ["Si", 0.0002, 0.3337, 0.5547], ["C", 0.1667, 0.5, 0.5406], ["C", 0.3333, 0.8333, 0.5406], ["C", 0.1667, 1.0, 0.5406], ["C", 0.3333, 0.3333, 0.5406], ["C", 0.5, 0.6667, 0.5406], ["C", 0.5, 0.1667, 0.5406], ["C", 0.6667, 0.5, 0.5406], ["C", 0.8333, 0.8333, 0.5406], ["C", 0.6667, 1.0, 0.5406], ["C", 0.8333, 0.3333, 0.5406], ["C", 0.0, 0.6667, 0.5406], ["C", 0.0, 0.1667, 0.5406], ["Si", 0.1667, 0.5, 0.4984], ["Si", 0.3333, 0.8333, 0.4984], ["Si", 0.1667, 1.0, 0.4984], ["Si", 0.3333, 0.3333, 0.4984], ["Si", 0.5, 0.6667, 0.4984], ["Si", 0.5, 0.1667, 0.4984], ["Si", 0.6667, 0.5, 0.4984], ["Si", 0.8333, 0.8333, 0.4984], ["Si", 0.6667, 1.0, 0.4984], ["Si", 0.8333, 0.3333, 0.4984], ["Si", 0.0, 0.6667, 0.4984], ["Si", 0.0, 0.1667, 0.4984], ["C", 0.1667, 0.6667, 0.4843], ["C", 0.3333, 0.0, 0.4843], ["C", 0.1667, 0.1667, 0.4843], ["C", 0.3333, 0.5, 0.4843], ["C", 0.5, 0.8333, 0.4843], ["C", 0.5, 0.3333, 0.4843], ["C", 0.6667, 0.6667, 0.4843], ["C", 0.8333, 0.0, 0.4843], ["C", 0.6667, 0.1667, 0.4843], ["C", 0.8333, 0.5, 0.4843], ["C", 0.0, 0.8333, 0.4843], ["C", 0.0, 0.3333, 0.4843], ["Si", 0.1667, 0.6667, 0.4423], ["Si", 0.3333, 0.0, 0.4423], ["Si", 0.1667, 0.1667, 0.4423], ["Si", 0.3333, 0.5, 0.4423], ["Si", 0.5, 0.8333, 0.4423], ["Si", 0.5, 0.3333, 0.4423], ["Si", 0.6667, 0.6667, 0.4423], ["Si", 0.8333, 0.0, 0.4423], ["Si", 0.6667, 0.1667, 0.4423], ["Si", 0.8333, 0.5, 0.4423], ["Si", 0.0, 0.8333, 0.4423], ["Si", 0.0, 0.3333, 0.4423], ["C", 1.0, 0.5, 0.4284], ["C", 0.1667, 0.8333, 0.4284], ["C", 0.0, 0.0, 0.4284], ["C", 0.1667, 0.3333, 0.4284], ["C", 0.3333, 0.6667, 0.4284], ["C", 0.3333, 0.1667, 0.4284], ["C", 0.5, 0.5, 0.4284], ["C", 0.6667, 0.8333, 0.4284], ["C", 0.5, 1.0, 0.4284], ["C", 0.6667, 0.3333, 0.4284], ["C", 0.8333, 0.6667, 0.4284], ["C", 0.8333, 0.1667, 0.4284], ["Si", 1.0, 0.5, 0.3862], ["Si", 0.1667, 0.8333, 0.3862], ["Si", 0.0, 0.0, 0.3862], ["Si", 0.1667, 0.3333, 0.3862], ["Si", 0.3333, 0.6667, 0.3862], ["Si", 0.3333, 0.1667, 0.3862], ["Si", 0.5, 0.5, 0.3862], ["Si", 0.6667, 0.8333, 0.3862], ["Si", 0.5, 1.0, 0.3862], ["Si", 0.6667, 0.3333, 0.3862], ["Si", 0.8333, 0.6667, 0.3862], ["Si", 0.8333, 0.1667, 0.3862], ["C", 0.1667, 0.6667, 0.3721], ["C", 0.3333, 0.0, 0.3721], ["C", 0.1667, 0.1667, 0.3721], ["C", 0.3333, 0.5, 0.3721], ["C", 0.5, 0.8333, 0.3721], ["C", 0.5, 0.3333, 0.3721], ["C", 0.6667, 0.6667, 0.3721], ["C", 0.8333, 0.0, 0.3721], ["C", 0.6667, 0.1667, 0.3721], ["C", 0.8333, 0.5, 0.3721], ["C", 0.0, 0.8333, 0.3721], ["C", 0.0, 0.3333, 0.3721], ["H", 0.1667, 0.6667, 0.3483], ["H", 0.3333, 0.0, 0.3483], ["H", 0.1667, 0.1667, 0.3483], ["H", 0.3333, 0.5, 0.3483], ["H", 0.5, 0.8333, 0.3483], ["H", 0.5, 0.3333, 0.3483], ["H", 0.6667, 0.6667, 0.3483], ["H", 0.8333, 0.0, 0.3483], ["H", 0.6667, 0.1667, 0.3483], ["H", 0.8333, 0.5, 0.3483], ["H", 0.0, 0.8333, 0.3483], ["H", 0.0, 0.3333, 0.3483], ["Si", 0.0002, 0.4993, 0.0001], ["Si", 0.1676, 0.8331, 0.0026], ["Si", 0.0057, 0.0016, 0.0004], ["Si", 0.168, 0.335, 0.0028], ["Si", 0.3341, 0.6679, 0.0003], ["Si", 0.3382, 0.1785, 0.0002], ["Si", 0.5026, 0.5043, 0.0006], ["Si", 0.6712, 0.8355, 0.9996], ["Si", 0.4984, 0.0047, 0.9998], ["Si", 0.6728, 0.3349, 0.9999], ["Si", 0.8331, 0.6667, 0.9987], ["Si", 0.8365, 0.1677, 0.0013], ["C", 0.1676, 0.6658, 0.0145], ["C", 0.3335, 0.0054, 0.0141], ["C", 0.1686, 0.1683, 0.015], ["C", 0.3356, 0.5028, 0.0146], ["C", 0.5023, 0.8367, 0.0128], ["C", 0.5065, 0.3386, 0.014], ["C", 0.6693, 0.6695, 0.014], ["C", 0.8374, 0.0009, 0.0139], ["C", 0.6682, 0.1666, 0.0139], ["C", 0.8361, 0.5028, 0.0138], ["C", 0.9997, 0.8329, 0.0139], ["C", 0.0007, 0.335, 0.0151], ["Si", 0.1665, 0.6658, 0.0563], ["Si", 0.3335, 0.0015, 0.0561], ["Si", 0.1668, 0.1663, 0.0565], ["Si", 0.3339, 0.5008, 0.0564], ["Si", 0.5005, 0.8339, 0.0556], ["Si", 0.5014, 0.3343, 0.056], ["Si", 0.6673, 0.6671, 0.0559], ["Si", 0.834, 0.9998, 0.056], ["Si", 0.6667, 0.1665, 0.056], ["Si", 0.8337, 0.5007, 0.0558], ["Si", 0.9991, 0.8329, 0.0561], ["Si", 0.9998, 0.3338, 0.0566], ["C", 0.1667, 0.5, 0.07], ["C", 0.3333, 0.8333, 0.07], ["C", 0.1667, 1.0, 0.07], ["C", 0.3333, 0.3333, 0.07], ["C", 0.5, 0.6667, 0.07], ["C", 0.5, 0.1667, 0.07], ["C", 0.6667, 0.5, 0.07], ["C", 0.8333, 0.8333, 0.07], ["C", 0.6667, 1.0, 0.07], ["C", 0.8333, 0.3333, 0.07], ["C", 0.0, 0.6667, 0.07], ["C", 0.0, 0.1667, 0.07], ["Si", 0.1667, 0.5, 0.1122], ["Si", 0.3333, 0.8333, 0.1122], ["Si", 0.1667, 1.0, 0.1122], ["Si", 0.3333, 0.3333, 0.1122], ["Si", 0.5, 0.6667, 0.1122], ["Si", 0.5, 0.1667, 0.1122], ["Si", 0.6667, 0.5, 0.1122], ["Si", 0.8333, 0.8333, 0.1122], ["Si", 0.6667, 1.0, 0.1122], ["Si", 0.8333, 0.3333, 0.1122], ["Si", 0.0, 0.6667, 0.1122], ["Si", 0.0, 0.1667, 0.1122], ["C", 0.1667, 0.6667, 0.1263], ["C", 0.3333, 0.0, 0.1263], ["C", 0.1667, 0.1667, 0.1263], ["C", 0.3333, 0.5, 0.1263], ["C", 0.5, 0.8333, 0.1263], ["C", 0.5, 0.3333, 0.1263], ["C", 0.6667, 0.6667, 0.1263], ["C", 0.8333, 0.0, 0.1263], ["C", 0.6667, 0.1667, 0.1263], ["C", 0.8333, 0.5, 0.1263], ["C", 0.0, 0.8333, 0.1263], ["C", 0.0, 0.3333, 0.1263], ["Si", 0.1667, 0.6667, 0.1683], ["Si", 0.3333, 0.0, 0.1683], ["Si", 0.1667, 0.1667, 0.1683], ["Si", 0.3333, 0.5, 0.1683], ["Si", 0.5, 0.8333, 0.1683], ["Si", 0.5, 0.3333, 0.1683], ["Si", 0.6667, 0.6667, 0.1683], ["Si", 0.8333, 0.0, 0.1683], ["Si", 0.6667, 0.1667, 0.1683], ["Si", 0.8333, 0.5, 0.1683], ["Si", 0.0, 0.8333, 0.1683], ["Si", 0.0, 0.3333, 0.1683], ["C", 1.0, 0.5, 0.1822], ["C", 0.1667, 0.8333, 0.1822], ["C", 0.0, 0.0, 0.1822], ["C", 0.1667, 0.3333, 0.1822], ["C", 0.3333, 0.6667, 0.1822], ["C", 0.3333, 0.1667, 0.1822], ["C", 0.5, 0.5, 0.1822], ["C", 0.6667, 0.8333, 0.1822], ["C", 0.5, 1.0, 0.1822], ["C", 0.6667, 0.3333, 0.1822], ["C", 0.8333, 0.6667, 0.1822], ["C", 0.8333, 0.1667, 0.1822], ["Si", 1.0, 0.5, 0.2244], ["Si", 0.1667, 0.8333, 0.2244], ["Si", 0.0, 0.0, 0.2244], ["Si", 0.1667, 0.3333, 0.2244], ["Si", 0.3333, 0.6667, 0.2244], ["Si", 0.3333, 0.1667, 0.2244], ["Si", 0.5, 0.5, 0.2244], ["Si", 0.6667, 0.8333, 0.2244], ["Si", 0.5, 1.0, 0.2244], ["Si", 0.6667, 0.3333, 0.2244], ["Si", 0.8333, 0.6667, 0.2244], ["Si", 0.8333, 0.1667, 0.2244], ["C", 0.1667, 0.6667, 0.2385], ["C", 0.3333, 0.0, 0.2385], ["C", 0.1667, 0.1667, 0.2385], ["C", 0.3333, 0.5, 0.2385], ["C", 0.5, 0.8333, 0.2385], ["C", 0.5, 0.3333, 0.2385], ["C", 0.6667, 0.6667, 0.2385], ["C", 0.8333, 0.0, 0.2385], ["C", 0.6667, 0.1667, 0.2385], ["C", 0.8333, 0.5, 0.2385], ["C", 0.0, 0.8333, 0.2385], ["C", 0.0, 0.3333, 0.2385], ["H", 0.1667, 0.6667, 0.2623], ["H", 0.3333, 0.0, 0.2623], ["H", 0.1667, 0.1667, 0.2623], ["H", 0.3333, 0.5, 0.2623], ["H", 0.5, 0.8333, 0.2623], ["H", 0.5, 0.3333, 0.2623], ["H", 0.6667, 0.6667, 0.2623], ["H", 0.8333, 0.0, 0.2623], ["H", 0.6667, 0.1667, 0.2623], ["H", 0.8333, 0.5, 0.2623], ["H", 0.0, 0.8333, 0.2623], ["H", 0.0, 0.3333, 0.2623], ["O", 0.2241, 0.8713, 0.71], ["O", 0.6599, 0.3033, 0.9036], ["O", 0.3387, 0.6733, 0.6474], ["Sm", 0.64, 0.4707, 0.932], ["Sm", 0.1668, 0.7079, 0.8062], ["O", 0.9967, 0.5519, 0.7172], ["O", 0.2043, 0.4808, 0.7025], ["O", 0.0064, 0.4712, 0.7946], ["O", 0.3597, 0.5441, 0.848], ["O", 0.2664, 0.195, 0.7067], ["O", 0.4071, 0.8808, 0.8106], ["O", 0.6118, 0.8063, 0.8938], ["O", 0.4655, 0.4462, 0.8982], ["Sm", 0.9682, 0.7167, 0.8701], ["O", 0.9685, 0.7091, 0.8174], ["O", 0.1652, 0.3301, 0.9667], ["O", 0.9999, 0.4984, 0.6492], ["O", 0.6249, 0.3992, 0.7122], ["Sm", 0.8428, 0.3184, 0.9282], ["Sm", 0.4024, 0.5417, 0.6747], ["O", 0.5099, 0.0776, 0.7089], ["Sm", 0.1751, 0.6755, 0.6799], ["Sm", 0.6558, 0.0274, 0.6772], ["O", 0.8346, 0.164, 0.6453], ["O", 0.616, 0.8039, 0.8351], ["Sm", 0.845, 0.8399, 0.9271], ["O", 0.6791, 0.8386, 0.9628], ["O", 0.8098, 0.0209, 0.8014], ["Sm", 0.5938, 0.5537, 0.7449], ["Sm", 0.1343, 0.4709, 0.7497], ["Sm", 0.2793, 0.0109, 0.9379], ["Sc", 0.8994, 0.2418, 0.8004], ["Sm", 0.1304, 0.6646, 0.9302], ["Sm", 0.8218, 0.5018, 0.6808], ["O", 0.5479, 0.3711, 0.7783], ["O", 0.6012, 0.9865, 0.7544], ["O", 0.8604, 0.0594, 0.9107], ["O", 0.6455, 0.7574, 0.7722], ["O", 0.7997, 0.2586, 0.6989], ["O", 0.8495, 0.1707, 0.9648], ["O", 0.9013, 0.8859, 0.8556], ["Sm", 0.6777, 0.2415, 0.74], ["O", 0.8248, 0.6649, 0.9619], ["O", 0.4825, 0.0078, 0.9633], ["Sm", 0.0222, 0.7509, 0.7417], ["O", 0.4928, 0.0196, 0.6463], ["O", 0.0254, 0.9657, 0.7611], ["O", 0.7071, 0.2357, 0.7942], ["Sm", 0.0046, 0.2636, 0.6814], ["O", 0.1568, 0.8267, 0.6469], ["Sc", 0.5885, 0.8797, 0.7956], ["Sm", 0.7985, 0.0227, 0.8614], ["O", 0.5043, 0.4613, 0.6458], ["O", 0.0725, 0.8499, 0.9107], ["O", 0.6558, 0.5603, 0.8322], ["Sm", 0.8294, 0.9879, 0.7468], ["O", 0.3434, 0.2014, 0.964], ["Sm", 0.4781, 0.2261, 0.6767], ["O", 0.1787, 0.3424, 0.6471], ["O", 0.6713, 0.3307, 0.6466], ["O", 0.2388, 0.7199, 0.7574], ["Sm", 0.1234, 0.4573, 0.868], ["O", 0.3998, 0.9543, 0.9019], ["O", 0.3116, 0.6533, 0.9052], ["O", 0.3748, 0.0609, 0.768], ["O", 0.8075, 0.6205, 0.7655], ["O", 0.1685, 0.8266, 0.9663], ["O", 0.6048, 0.6864, 0.7023], ["Sm", 0.5118, 0.8527, 0.9344], ["O", 0.7573, 0.6445, 0.8965], ["O", 0.8582, 0.011, 0.6975], ["O", 0.3312, 0.6671, 0.9632], ["Sc", 0.5878, 0.6269, 0.8706], ["O", 0.9248, 0.7682, 0.7001], ["Sm", 0.2485, 0.1715, 0.7547], ["Sc", 0.7862, 0.8051, 0.675], ["O", 0.4093, 0.2022, 0.8312], ["O", 0.9983, 0.493, 0.9633], ["Sc", 0.0114, 0.1725, 0.9415], ["Sm", 0.8235, 0.8047, 0.8092], ["Sm", 0.4893, 0.1627, 0.8758], ["O", 0.2985, 0.1385, 0.6449], ["O", 0.6531, 0.8345, 0.6468], ["Sm", 0.3211, 0.476, 0.9316], ["O", 0.9722, 0.9794, 0.6466], ["O", 0.9604, 0.2557, 0.8431], ["O", 0.5001, 0.5104, 0.9642], ["O", 0.6884, 0.3349, 0.9638], ["Sc", 0.4937, 0.1064, 0.8068], ["Sm", 0.4162, 0.4103, 0.8157], ["Sm", 0.1318, 0.9832, 0.6788], ["O", 0.9676, 0.5176, 0.8967], ["Sc", 0.3894, 0.9235, 0.7406], ["O", 0.5897, 0.0693, 0.8489], ["Sm", 0.4221, 0.8045, 0.862], ["Sm", 0.7735, 0.4744, 0.803], ["O", 0.2915, 0.3948, 0.7717], ["O", 0.8171, 0.6646, 0.647], ["O", 0.9469, 0.2329, 0.755], ["O", 0.0167, 0.006, 0.9629], ["O", 0.1754, 0.6908, 0.8547], ["O", 0.0913, 0.3403, 0.9116]]}, "definitions": "The barrier for holes is the channel's valence edge less the insulator's, and that for electrons is the insulator's conduction edge less the channel's. By our own rule, the glass's valence edge passes over one filled level for every 20 anions, which in oxides usually puts it 0.2 to 0.7 eV under the highest, and with nitrogen can put it further. Its conduction edge passes over up to as many empty levels that are spread over fewer than ten atoms.", "notes_on_the_results": {"caveats": ["Half or more of this design's stacks partly crystallised, so its mean barriers aren't those of a wholly amorphous insulator."]}, "run_times": ["r²SCAN and HSE06 on the channel's crystal in our DFT code (8 atoms): 8 s on 16 vCPUs (Intel Xeon).", "melt, quench and vibrations of the glass with PET-MAD, 6 runs (100 atoms): 2,267 to 2,489 s each on 4 vCPUs (AMD EPYC).", "r²SCAN relaxation of the glass in our DFT code, 6 runs (100 atoms): 123 to 608 s each on 16 vCPUs (AMD EPYC, Intel Xeon).", "levels of the glass in our DFT code, once with HSE06 and twice with dielectric-dependent PBE0, 6 runs (100 atoms): 244 to 701 s each on 16 vCPUs (AMD EPYC, Intel Xeon).", "melt and quench of the insulator on the channel with PET-MAD, 10 runs (270 atoms): 1,084 to 4,039 s each on 16 vCPUs (AMD EPYC).", "r²SCAN relaxation of the stack in our DFT code, 10 runs (366 atoms): 302 to 954 s each on 16 vCPUs (AMD EPYC, Intel Xeon)."]}